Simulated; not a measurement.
{"formula": "Sr8PtSi2O14", "space_group": "C2", "property": "dielectric response", "method": {"name": "r²SCAN perturbation theory, at 0 K", "program": "dft", "known_error": "In our tests against measurements, in r²SCAN, electronic permittivities under 5, in transition metals' compounds, were typically 10% off (4 crystals), and static ones under 20 were 4% off (85, mostly measured at room temperature)."}, "notes": ["The indices and the reflectance, at normal incidence, hold well below the gap and above the vibrations, and the polarisability is by Clausius and Mossotti's relation. A single permittivity is a mean over directions, and the single index and the reflectance follow from the mean electronic permittivity. The principal indices are listed lowest first, and the birefringence is their spread.", "Tensors have x along a and y in the plane of a and b, and a Born tensor is that of the atom at its site's listed position, with a row for each direction of the field. An element's sites are numbered in the structure's order.", "The listed frequencies are harmonic, at Γ and transverse, with each degenerate set given once. Stability away from Γ wasn't calculated.", "The static permittivity is for a cell that keeps its shape, so it leaves out any part from a piezoelectric strain.", "The values leave out spin–orbit coupling.", "The remaining notes are on the crystal's structure and ground state.", "In our tests on compounds of Rh, Ir, Pd, Pt or Au with oxygen or a halogen, the gap in r²SCAN was typically 30 to 50% narrower than HSE06's, which may itself be too wide."], "structure": {"cell": {"a": 18.93, "b": 5.729, "c": 7.183, "beta": 110.54}, "sites": [["Sr", "4c", 0.0225, 0, 0.8007], ["Sr", "4c", 0.0924, 0.4808, 0.4596], ["Sr", "4c", 0.167, 0.5014, 0.9956], ["Sr", "4c", 0.1852, 0.9958, 0.292], ["Pt", "2a", 0, 0.5003, 0], ["Si", "4c", 0.1712, 0.9787, 0.7063], ["O", "4c", 0.0383, 0.5033, 0.7598], ["O", "4c", 0.0802, 0.261, 0.1414], ["O", "4c", 0.0799, 0.7381, 0.1406], ["O", "4c", 0.0874, 0.0205, 0.541], ["O", "4c", 0.1737, 0.0283, 0.9315], ["O", "4c", 0.1974, 0.7086, 0.6965], ["O", "4c", 0.2302, 0.1551, 0.6565]], "relaxed_in": "r²SCAN", "starting_structure": "a calculated one from the Materials Project"}, "values": {"static_permittivity": 15.9, "electronic_permittivity": 3.49, "ionic_permittivity": 12.4, "refractive_index": 1.87, "principal_refractive_indices": [1.844, 1.874, 1.887], "birefringence": 0.042, "reflectance_below_the_gap": 0.092, "electronic_polarisability_Å3_per_formula_unit": 39.5, "static_permittivity_tensor": [[19.3, 0, 0], [0, 16.3, 0], [0, 0, 12.1]], "electronic_permittivity_tensor": [[3.53, 0, 0.02], [0, 3.4, 0], [0.02, 0, 3.54]], "born_charges_e": [{"site": "Sr1", "mean": 2.36, "tensor": [[2.19, 0.01, -0.15], [0.01, 2.67, -0.01], [-0.15, -0.03, 2.22]]}, {"site": "Sr2", "mean": 2.5, "tensor": [[2.02, 0.05, 0.05], [0.07, 2.22, 0.06], [0.15, 0.09, 3.27]]}, {"site": "Sr3", "mean": 2.45, "tensor": [[3.12, 0.06, 0.18], [0.05, 2.21, -0.05], [0.1, -0.02, 2.01]]}, {"site": "Sr4", "mean": 2.72, "tensor": [[2.96, -0.06, 0.29], [0, 2.55, 0.01], [0.29, -0.01, 2.64]]}, {"site": "Pt", "mean": 2.01, "tensor": [[2.03, 0, -0.1], [0, 1.91, 0], [-0.12, 0, 2.09]]}, {"site": "Si", "mean": 2.86, "tensor": [[2.96, 0.11, -0.04], [0.02, 2.77, -0.05], [0.04, -0.05, 2.85]]}, {"site": "O1", "mean": -1.97, "tensor": [[-2.13, -0.01, 0.57], [-0.01, -1.29, -0.02], [0.59, -0.03, -2.49]]}, {"site": "O2", "mean": -1.93, "tensor": [[-1.86, 0.47, -0.33], [0.62, -2.2, 0.52], [-0.31, 0.36, -1.74]]}, {"site": "O3", "mean": -1.91, "tensor": [[-1.88, -0.47, -0.33], [-0.6, -2.2, -0.51], [-0.35, -0.39, -1.65]]}, {"site": "O4", "mean": -2.0, "tensor": [[-2.04, 0.07, -0.31], [0.08, -1.65, 0.13], [-0.29, 0.12, -2.29]]}, {"site": "O5", "mean": -1.98, "tensor": [[-1.98, 0.05, 0.32], [0.06, -1.67, -0.16], [0.25, -0.13, -2.29]]}, {"site": "O6", "mean": -2.05, "tensor": [[-2.03, 0.19, -0.06], [0.25, -2.39, -0.07], [-0.15, -0.07, -1.73]]}, {"site": "O7", "mean": -2.06, "tensor": [[-2.34, -0.61, -0.14], [-0.53, -1.97, 0.07], [-0.12, 0.04, -1.86]]}], "infrared_active_frequencies_cm-1": [39, 68, 76, 83, 83, 91, 98, 103, 110, 114, 116, 120, 122, 125, 132, 133, 136, 141, 142, 149, 160, 163, 164, 171, 174, 176, 179, 184, 185, 192, 194, 198, 216, 217, 221, 230, 246, 258, 273, 281, 295, 298, 335, 345, 362, 369, 378, 386, 388, 400, 419, 435, 457, 488, 493, 496, 510, 514, 522, 524, 555, 600, 615, 649, 843, 844, 892, 903, 909, 925, 942, 951], "permittivity_that_each_adds": [2.81, 0.06, 0.27, 0.4, 0.02, 0.0, 0.0, 0.46, 0.03, 0.02, 1.95, 0.41, 0.16, 0.1, 0.77, 0.1, 0.24, 0.04, 0.02, 0.0, 0.02, 0.04, 0.1, 0.49, 0.09, 0.26, 0.02, 0.1, 0.07, 0.0, 0.0, 0.04, 0.62, 0.02, 0.86, 0.02, 0.41, 0.03, 0.0, 0.01, 0.0, 0.06, 0.01, 0.07, 0.0, 0.0, 0.03, 0.02, 0.0, 0.01, 0.31, 0.0, 0.15, 0.05, 0.01, 0.01, 0.07, 0.0, 0.01, 0.0, 0.17, 0.05, 0.06, 0.0, 0.0, 0.0, 0.09, 0.01, 0.08, 0.0, 0.08, 0.0], "other_optical_frequencies_cm-1": [], "highest_polar_longitudinal_frequency_cm-1": 978}, "ground_state": {"method": "r²SCAN", "program": "dft", "energy_above_hull_meV_per_atom": 3, "magnetic_order": "none"}, "notes_on_the_results": {"notes": ["Of the 12.4 that the ions add to the mean permittivity, 2.81 comes from the vibration at 39 cm⁻¹ (kinetic energy 49% O and 43% Sr) and 1.95 from that at 116 cm⁻¹ (56% Sr, 23% O and 19% Pt). The polar vibrations' mean frequency, weighted by what each adds and taken over inverse squares, is 72 cm⁻¹.", "The lowest optical vibration's kinetic energy is 49% O and 43% Sr, and the highest one's 55% O and 45% Si."]}, "run_times": {"this_property": ["r²SCAN DFPT Γ-point phonons, permittivity and Born charges with their ground state (25 atoms, 48 k-points, further k-points of its own for the field's response): 2.1 min on 16 vCPUs (AMD EPYC)."]}}